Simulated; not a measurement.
{"formula": "Tl4PoSe5", "space_group": "I4/m", "property": "optical response and colour of a metal", "method": {"name": "r²SCAN+rVV10", "program": "dft", "known_error": "In our tests on 21 metals, its reflectance near 633 nm missed the measured one by 4 percentage points in the median, but by 19 to 28 in copper, TiN and AuAl₂, and in an earlier test by 38 in VN."}, "notes": ["The spectrum is that of independent particles, without local fields or spin–orbit coupling. The free electrons' damping isn't calculated, but taken as 0.1 eV. The transitions between bands are smeared by 0.1 eV, and their lifetimes, which would smooth peaks and dips, are left out.", "A reflectance is a flat surface's at normal incidence, and the colour is that of its mirror reflection in daylight. They and ε are means over polarisations. The film is free-standing and has that mean ε, and the sunlight is AM1.5G. The sphere is far smaller than the wavelength, and a value for a range is a mean over photon energy.", "The lowest plasmon is taken as the first energy at which ε₁ rises through zero with an ε₂ under 2, or under 5 if that zero is sharp. The strongest peak of energy loss can lie far higher. Over 8 eV ε₁ often grazes zero, so the plasmon can be many eV wide, and another zero could have counted. Its energy hasn't been tested against measurement.", "The remaining notes are on the crystal's structure and ground state.", "Nearly all the compounds of Po from which the hull is built are copies of like elements' compounds, so a missing competing phase is likelier than usual."], "values": {"unscreened_plasma_energy_of_free_electrons_eV": 3.77, "least_unscreened_plasma_energy_over_polarisations_eV": 2.88, "polarisation_of_plasmon_and_onset": "along c", "lowest_plasmon_eV": 13.96, "interband_onset_eV": null, "reflectance_percent": {"450 nm": 57, "550 nm": 66, "633 nm": 63, "650 nm": 63}, "permittivity_at_633_nm": {"ε1": -2.9, "ε2": 28}, "interband_ε2": {"0.5 eV": 58, "0.75 eV": 27, "1 eV": 19, "1.25 eV": 13, "1.5 eV": 18, "2 eV": 27, "3 eV": 12, "5 eV": 6.0}, "plasmonic_quality_−ε1/ε2_at_633_nm": 0.1, "colour_CIELAB": {"L*": 84, "a*": -2, "b*": 6, "C*": 7}, "sunlight_absorbed_by_an_opaque_piece_percent": 41, "daylight_through_a_10_nm_film_percent": 22, "width_of_hyperbolic_range_eV": 0.39, "absorption_of_a_small_sphere_in_water_um2_per_um3": {"400 to 700 nm": 17, "700 to 1350 nm": 3.4}, "mean_interband_ε2_from_800_to_2500_nm": 23}, "structure": {"cell": {"a": 9.653, "c": 5.987}, "sites": [["Tl", "8h", 0.1973, 0.4041, 0], ["Po", "2a", 0, 0, 0], ["Se", "2b", 0, 0, 0.5], ["Se", "8h", 0.0985, 0.7162, 0]], "relaxed_in": "r²SCAN+rVV10", "starting_structure": "a guess, made by putting other elements into another crystal's structure, with its cell estimated from like compounds, by learned potentials and a fit to DFT's volumes"}, "ground_state": {"method": "r²SCAN+rVV10", "program": "dft", "energy_above_hull_meV_per_atom": 35, "magnetic_order": "none"}, "notes_on_the_results": {"notes": ["The free electrons' plasma energy is 3.77 eV (2.9 across c and 5.1 along c). The plasmon is given for light polarised along c, where the crystal conducts best. That polarisation's ε₁ first rises through zero at 4.01 eV, but with an ε₂ of 3.9 that is too damped to count as a plasmon. With such a loss a zero counts only if its width is under a fifth of its energy, and this one's width is 1.42 eV. The lowest zero that is sharp, or has little loss, is the plasmon at 13.96 eV.", "Up to 8 eV, the mean ε₂ of the transitions between bands has a local peak of 31 at 1.8 eV. For light polarised along c, the ε₂ of the transitions between bands is already over 1 at 0.3 eV, the lowest energy that is looked at, so no onset is given. A clear window, in which it stays under 1 just above the plasmon, is looked for only where the plasmon lies under 5 eV.", "At 633 nm, by axis, ε is 3.6 + 32i across c and −16 + 20i along c. Depending on the polarisation, it reflects 59% across c and 71% along c, a contrast of 12 points.", "The absorption of a small sphere of it in water has no strong, clear peak between 0.5 and 5 eV, but rises to 83 μm² per μm³ by 5 eV. The sphere's plasmon needs ε₁ near −3.5 and a small ε₂.", "From 1.05 eV to 1.44 eV the crystal is hyperbolic: ε₁ is negative for one polarisation and positive for another, and in both larger in size than ε₂. The loss matters least at 1.36 eV, where ε is 23 + 10i across c and −24 + 21i along c. Its lower end is set by the positive ε₁, and just beyond it ε is 8.2 + 8.3i across c. Its upper end is set by the negative ε₁, and just beyond it ε is −18 + 18i along c."]}, "run_times": {"this_property": ["r²SCAN+rVV10 single point with independent-particle optics (10 atoms, 256 k-points, 77 empty bands, k·p interpolation between the k-points): 10 min on 16 vCPUs (Intel Xeon)."]}}